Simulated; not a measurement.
{"formula": "AgWCl6", "space_group": "P-1", "property": "effective masses", "method": {"name": "r²SCAN+U+rVV10 without spin–orbit coupling or phonons, as the bare bands' conductivity masses, averaged over each edge's carriers at 300 K", "program": "The DFT code and BoltzTraP2 26.3.1", "known_error": "We have no test on magnets, whose masses depend strongly on the functional and the U."}, "notes": ["A carrier's mass is the harmonic mean over directions.", "The distance to the next band is the least at one k-point, among the states within 0.1 eV of the edge.", "A density-of-states mass is that of one band with both spins which would hold as many carriers.", "Spin–orbit coupling on its heavy atoms can change the masses markedly.", "The moments are held in their order, which a real crystal may have lost at 300 K. Another order, even of nearly the same energy, can halve or double a heavy mass.", "These masses can depend strongly on the U, and with the same U two codes differed by a quarter in one of our tests. Real carriers in such a crystal may hop as small polarons, which are left out.", "Coordinates of k are in the reciprocal axes of the conventional cell.", "The remaining notes are on the crystal's structure and ground state.", "The magnetic orders were compared without spin–orbit coupling, which is strong on W, and can change which is lowest.", "r²SCAN+U+rVV10 can choose the wrong magnetic order, or give one to a crystal that really has none.", "A U can give moments to a compound with one d electron that really has none, as it does the metal SrVO₃, and VO₂, whose ions really pair.", "With a U, an order of the d orbitals can distort a crystal far more than it really does."], "caution": "The crystal's structure or ground state is in some doubt; see the notes after the results.", "structure": {"cell": {"a": 6.137, "b": 6.191, "c": 6.717, "alpha": 62.63, "beta": 63.48, "gamma": 60.4}, "sites": [["Ag", "1a", 0, 0, 0], ["W", "1h", 0.5, 0.5, 0.5], ["Cl", "2i", 0.1013, 0.4452, 0.7355], ["Cl", "2i", 0.2771, 0.9028, 0.2618], ["Cl", "2i", 0.4467, 0.7171, 0.7332]], "relaxed_in": "r²SCAN+U+rVV10 (U = 3 eV on W)", "starting_structure": "a calculated one from the Alexandria database"}, "values": {"electron_mass_mₑ": 1.1, "electron_masses_by_direction_mₑ": {"at 10° from b": 0.7, "at 8° from the normal to the bc plane": 1.3, "at 21° from the normal to the ab plane": 1.9}, "electron_density_of_states_mass_mₑ": 0.67, "effective_density_of_conduction_states_at_300_K_per_cm3": 1.4e+19, "conduction_bottom_at": "zone-boundary point k = (0.5, 0.5, 0.5)", "distance_to_the_next_conduction_band_of_its_spin_eV": 0.37, "distance_to_the_conduction_bottom_of_the_other_spin_eV": 0.73, "hole_mass_mₑ": 1.5, "hole_masses_by_direction_mₑ": {"at 19° from [1−11]": 0.96, "at 4° from [110]": 1.6, "at 22° from [1−1−1]": 3.0}, "hole_density_of_states_mass_mₑ": 1.1, "effective_density_of_valence_states_at_300_K_per_cm3": 2.7e+19, "valence_top_at": "Γ", "distance_to_the_next_valence_band_of_its_spin_eV": 0.99, "distance_to_the_valence_top_of_the_other_spin_eV": 0.62}, "ground_state": {"method": "r²SCAN+U+rVV10", "program": "dft", "energy_above_hull_meV_per_atom": 6, "magnetic_order": "ferromagnetic", "kind_of_order_is_decided_in_this_method": false}, "notes_on_the_results": {"notes": ["The remaining notes are on the crystal's structure and ground state.", "The crystal's relaxation began in space group R-3 with 8 atoms in the primitive cell, and didn't keep that symmetry.", "The magnetic order is undecided, since the lowest states are too close to rank with confidence.", "The gap depends on the order: in r²SCAN+U+rVV10 and on the same k-points, another state, with opposed spins and no net moment, has a gap that is 0.50 eV wider.", "The gap in r²SCAN+U+rVV10 may be too narrow, but a U on Mo or W can also open a gap in a crystal that is really a metal."]}, "run_times": {"this_property": ["r²SCAN+U+rVV10 single point with band energies, 5 runs (8 atoms, 256 k-points, spin-polarised): from 24 s (bands at 148 k-points) to 30 s (bands at 320 k-points) on 16 vCPUs (Intel Xeon), summing to 2.3 min.", "BoltzTraP2, band interpolation and Boltzmann transport (8 atoms, 3 bands, 673 irreducible k-points): 9 s on 4 vCPUs (AMD EPYC).", "Together these used 37 vCPU-minutes."]}}